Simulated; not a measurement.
{"formula": "La6Au5Zn", "space_group": "Immm", "property": "electric field gradients and quadrupole couplings", "method": {"name": "r²SCAN", "program": "dft", "known_error": "These runs use's own PAW data, which differ from the ground state's."}, "notes": ["The gradients are for atoms at rest. Vzz is the tensor's principal value of largest size. A coupling is the size of eQVzz/h, for the isotope's tabulated quadrupole moment Q (Stone, IAEA, INDC(NDS)-0833, 2021). A site's number counts its element's sites in the structure's order.", "Spin–orbit coupling is left out, which can move the gradients at and beside Au. In our tests it moved some heavy elements' by next to nothing, and Bi's in Bi₂Se₃ by over half."], "caution": "Some of these results are doubtful; see the notes after them.", "values": {"sites": {"La1": {"Vzz_1e21_V_per_m2": -1.47, "asymmetry": 0.12, "isotope": "139La", "quadrupole_coupling_size_MHz": 7.33, "highest_NQR_line_MHz": 1.57}, "La2": {"Vzz_1e21_V_per_m2": 1.64, "asymmetry": 0.06, "isotope": "139La", "quadrupole_coupling_size_MHz": 8.18, "highest_NQR_line_MHz": 1.75}, "Au1": {"Vzz_1e21_V_per_m2": 7.06, "asymmetry": 0.78, "Vzz_axis": "along a", "isotope": "197Au", "quadrupole_coupling_size_MHz": 93.4, "highest_NQR_line_MHz": 51.2}, "Au2": {"Vzz_1e21_V_per_m2": 1.39, "asymmetry": 0.37, "Vzz_axis": "along c", "isotope": "197Au", "quadrupole_coupling_size_MHz": 18.4, "highest_NQR_line_MHz": 9.43}, "Au3": {"Vzz_1e21_V_per_m2": -6.16, "asymmetry": 1.0, "isotope": "197Au", "quadrupole_coupling_size_MHz": 81.5, "highest_NQR_line_MHz": 47.0}, "Zn": {"Vzz_1e21_V_per_m2": -1.08, "asymmetry": 0.56, "isotope": "67Zn", "quadrupole_coupling_size_MHz": 3.18, "highest_NQR_line_MHz": 0.904}}}, "structure": {"cell": {"a": 5.302, "b": 7.55, "c": 16.093}, "sites": [["La", "4g", 0, 0.2445, 0], ["La", "8l", 0, 0.2507, 0.3315], ["Au", "2b", 0, 0.5, 0.5], ["Au", "4i", 0, 0, 0.1685], ["Au", "4j", 0.5, 0, 0.3478], ["Zn", "2c", 0.5, 0.5, 0]], "relaxed_in": "r²SCAN", "starting_structure": "a calculated one from the Alexandria database"}, "ground_state": {"method": "r²SCAN", "program": "dft", "energy_above_hull_meV_per_atom": 51, "magnetic_order": "none"}, "notes_on_the_results": {"notes": ["At Au2, a coarser mesh of k-points changes the gradient by 21%.", "By Löwdin's projections in the DFT code, Au1's d orbitals hold 9.59 electrons, and dxy + dx²−y² − (dxz + dyz)/2 − dz² is +0.01, with z along the axis of Vzz; Au2's d orbitals hold 9.59 electrons, and dxy + dx²−y² − (dxz + dyz)/2 − dz² is 0.00, with z along the axis of Vzz; Au3's d orbitals hold 9.59 electrons, and dxy + dx²−y² − (dxz + dyz)/2 − dz² is 0.00, with z along the axis of Vzz. These counts move charge from anions to cations, so they compare only between sites with like neighbours, and to about 0.03 electron. A positive imbalance makes Vzz more positive, but uneven p orbitals, which aren't counted, often outweigh it.", "The gradient at Au1, Au2 and Au3 is less sure than the known error says. Those of linear gold(I) were 11 to 38% too small, and those of square-planar gold(III) up to 1.9 mm/s off, most of all where the measured one is near zero.", "At La1, La2 and Zn, a coarser mesh of k-points may change the gradient by up to a quarter, or by 0.04 × 10²¹ V/m² where it is small.", "Where the asymmetry is near 1, Vzz's sign and axis say little."]}, "run_times": {"this_property": ["r²SCAN single point with electric field gradients (12 atoms, 576 k-points): 1.7 min on 4 vCPUs (Intel Xeon).", "r²SCAN single point with electric field gradients on a coarser k-mesh as a check (12 atoms, 320 k-points): 49 s on 4 vCPUs (Intel Xeon).", "r²SCAN single point (12 atoms, 320 k-points): 20 s on 16 vCPUs (AMD EPYC).", "Together these used 15 vCPU-minutes."]}}